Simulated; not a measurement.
{"formula": "KBH4", "space_group": "P4_2/nmc", "property": "point defect", "of": {"defect": "interstitial Li"}, "method": {"name": "HSE06 supercell at one k-point, with the atoms held where r²SCAN left them after a search in PBEsol, and corrected for its size", "program": "VASP 6.6.1, with our DFT code for the band gap and the permittivities, and pydefect 0.10.1 for the correction"}, "notes": ["Charges from +1 to −1 were calculated, in a supercell of 96 atoms whose images lie 11.4 Å apart. There, at one mean-value k-point, away from Γ, VASP relaxed six defect structures with PBEsol, and then, with r²SCAN, the best at each charge that the defect held. A relaxation stops, often at its first step in the second functional, once it is predicted to gain under 4 meV more in the first or 8 meV in the second, and that gain is counted. One that runs out of steps may have up to 50 meV left. The size correction (after Kumagai and Oba) uses a static permittivity of 4.2 to 4.6 by axis.", "Only its likeliest places were calculated, so a lower one may have been missed. Only the nearest neighbours are listed, so longer bonds may be left out.", "The remaining notes are on the crystal's structure and ground state.", "The gap in r²SCAN is typically 20 to 30% too narrow, by our tests."], "caution": "Some of these results are doubtful; see the notes after them.", "values": {"host_band_gap_eV": 7.4, "stable_charges": [1, 0], "further_charges_may_be_stable": true, "transition_levels": [{"charges": "+1/0", "above_valence_band_eV": null, "below_conduction_band_eV": null}]}, "structure": {"origin_choice": 2, "cell": {"a": 4.676, "c": 6.555}, "sites": [["K", "2a", 0.75, 0.25, 0.75], ["B", "2b", 0.75, 0.25, 0.25], ["H", "8g", 0.25, 0.5362, 0.6423]], "relaxed_in": "r²SCAN", "starting_structure": "a measured one, of the deuterated compound, from the Crystallography Open Database"}, "ground_state": {"method": "r²SCAN", "program": "our DFT code", "energy_above_hull_meV_per_atom": 0, "magnetic_order": "none"}, "notes_on_the_results": {"notes": ["VASP then ran HSE06 on two of the defect's structures and on the perfect cell, with the atoms held. Those are the states that were stable in r²SCAN or might become so, and the hybrid hasn't tested any other charge. The valence-band top is the perfect cell's highest level, moved by r²SCAN's step from its k-point to the true top, and the gap of 7.4 eV is HSE06's by our DFT code.", "As the Fermi level rises through the gap, the defect's charge goes from +1 to 0. (+1/0) isn't settled: at a charge of 0, no state was found that holds its electron, but with a calculated band mass of 0.61 free-electron masses that would be bound too tightly for a hydrogen-like model. It isn't known whether the defect can turn negative.", "Counting from the valence-band top, the study from r²SCAN's energies, in the same gap, has (+1/0) not settled.", "At a charge of +1, it has 8 H at 1.90 to 2.22 Å and 2 B at 2.25 Å.", "In HSE06 some of the charge is in a band at a charge of 0, so that state is left out.", "These further numbers aren't settled. A state at a charge of 0 isn't counted, since some of the charge is in a band. If it is counted, then by HSE06's own states, at +1 and 0, (+1/0) lies 0.53 eV below the conduction-band bottom. The energy of so spread an electron depends on the cell. At its one k-point, the perfect crystal's lowest empty level lies 0.01 eV above the conduction-band bottom, and the electron gains up to 0.11 eV by exchange with itself.", "HSE06 often makes so wide a gap too narrow, by a few tenths of an eV or, in the widest, by over 2 eV, so levels may lie further from one edge or both than is given, and one just inside the true gap may be missed."], "on_the_method": {"known_error": "This sort of defect wasn't checked systematically, but donors' levels deeper than 0.1 eV were 0.3 eV from measured ones on average, and anion vacancies' 0.5 eV."}}, "run_times": {"this_property": ["Our DFT code, r²SCAN single point (12 atoms, 64 k-points): 6 s on 4 vCPUs (AMD EPYC).", "Our DFT code, HSE06 single point with band energies (12 atoms, 32 k-points, bands at 2 k-points): 12 s on 16 vCPUs (AMD EPYC).", "Our DFT code, r²SCAN single point with band energies (12 atoms, 180 k-points, bands at 4 k-points): 8 s on 4 vCPUs (AMD EPYC).", "Our DFT code, r²SCAN DFPT Γ-point phonons, permittivity and Born charges with their ground state (12 atoms, 64 k-points, further k-points of its own for the field's response): 12 s on 16 vCPUs (AMD EPYC).", "pydefect, finite-size charge corrections, 7 runs: 2 s each on 4 vCPUs, summing to 14 s.", "Its runs, timed or not, include those on the perfect crystal, and the semilocal search for the defect's structures."]}}